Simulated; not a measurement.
{"formula": "CaTe", "space_group": "Fm-3m", "property": "relaxed structure and ground state", "method": {"name": "PBE", "program": "VASP 6.6.1", "in_general": "The crystal is relaxed with density functional theory in VASP, a plane-wave PAW code, using PBE, a GGA functional, with spin. DFT starts from a learned potential's guess (PET-MAD or PET-OMat) where that lies near the starting structure, and from the starting structure too where the guess goes far. A few collinear magnetic orders are tried wherever a moment survives, and the relaxation keeps the starting symmetry unless such an order lowers it. All this is at 0 K, for perfectly ordered crystals, without zero-point energy, spin–orbit coupling, a Hubbard U or long-range dispersion forces. VASP gives the energies, forces and stresses, and our own optimiser moves the atoms and the cell, with the stress corrected for the finite cutoff.", "caveats": ["Spin–orbit coupling, which is left out, may narrow this gap. In our tests on 257 tellurides, pooled over methods from PBE and r²SCAN to hybrids and G₀W₀, it took 0.2 eV off the gap in the median, and up to 0.6."]}, "structure": {"cell": {"a": 6.399}, "sites": [["Ca", "4a", 0, 0, 0], ["Te", "4b", 0.5, 0.5, 0.5]], "relaxed_in": "PBE", "starting_structure": "a measured one from the Crystallography Open Database", "before_relaxation": {"space_group": "Fm-3m", "cell": {"a": 6.345}, "sites": [["Ca", "4a", 0, 0, 0], ["Te", "4b", 0.5, 0.5, 0.5]]}}, "values": {"volume_Å3_per_atom": 32.76, "density_g_per_cm3": 4.25, "formation_energy_eV_per_atom": -1.653, "band_gap_eV": 1.56, "least_direct_gap_eV": 2.63, "magnetic_order": "none"}, "measured": ["Measured at an unlisted temperature: a = 6.345 Å (Wyckoff, Crystal Structures, volume 1, 1963; COD 9008608). The relaxed volume is 2.6% larger."], "notes_on_the_results": {"notes": ["Relaxed CaTe: space group Fm-3m, 2 atoms in the primitive cell, 32.76 Å³ per atom, 4.25 g/cm³", "Neighbours: Ca has 6 Te at 3.20 Å [CaTe₆ octahedron]. Te has 6 Ca at 3.20 Å.", "Formation energy: −1.653 eV per atom, from fcc Ca (space group Fm-3m) and trigonal Te (space group P3_121).", "Magnetism: no moments survive from a start with parallel spins.", "Band gap (PBE): 1.56 eV, indirect, from Γ to X. The least direct gap is 2.63 eV, at X. Spin–orbit coupling, which is left out, may narrow this gap. In our tests on 257 tellurides, pooled over methods from PBE and r²SCAN to hybrids and G₀W₀, it took 0.2 eV off the gap in the median, and up to 0.6."]}, "run_times": {"this_calculation": ["VASP, PBE single point, 2 runs (2 atoms): 6 s (4×4×4 k-mesh, spin-polarised, light settings) and 8 s (7×7×7 k-mesh) on 16 vCPUs (AMD EPYC).", "The learned potential PET-OMat, finite-difference Hessian to precondition DFT's relaxation (2 atoms): 10 s on 4 vCPUs (Intel Xeon).", "VASP, PBE relaxation (2 atoms, 4×4×4 k-mesh, 3 steps): 28 s on 16 vCPUs (AMD EPYC).", "VASP, PBE single point with band energies (2 atoms, 5×5×5 k-mesh, bands at 91 k-points): 24 s on 16 vCPUs (AMD EPYC).", "Together these used 18 vCPU-minutes."]}}